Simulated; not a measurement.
{"formula": "Y4Ti3GeO14", "space_group": "R-3m", "property": "point defect", "of": {"defect": "Zr on Y's site", "site": ["Y", "3a", 0, 0, 0]}, "method": {"name": "HSE06 supercell at one k-point, with the atoms held where r²SCAN left them after a search in PBEsol, and corrected for its size", "program": "VASP 6.6.1, with our DFT code for the band gap and the permittivities, and pydefect 0.10.1 for the correction"}, "notes": ["Charges from +1 to −1 were calculated, in a supercell of 88 atoms whose images lie 10.1 Å apart. There, at one mean-value k-point, away from Γ, VASP relaxed twelve defect structures with PBEsol, and then, with r²SCAN, the best at each charge that the defect held. A relaxation stops, often at its first step in the second functional, once it is predicted to gain under 4 meV more in the first or 8 meV in the second, and that gain is counted. One that runs out of steps may have up to 50 meV left. The size correction (after Kumagai and Oba) uses a static permittivity of 42 to 103 by axis. Of two sites it is on the one that is lowest at a charge of +1, by 0.05 eV in PBEsol. Its other charges were started only there, and on another site its levels may differ.", "Only the nearest neighbours are listed, so longer bonds may be left out.", "In such a compound of Ti, HSE06's gap may be too wide as well as too narrow, and the levels' depths err with it.", "The remaining notes are on the crystal's structure and ground state.", "In a wide-gap oxide of Ti, V, Nb, Ta, Mo or W, the gap in r²SCAN is typically 0 to 15% below the measured edge of absorption, by our tests."], "caution": "Some of these results are doubtful; see the notes after them.", "structure": {"cell": {"a": 7.116, "c": 17.373}, "sites": [["Y", "3a", 0, 0, 0], ["Y", "9d", 0.5, 0, 0.5], ["Ti", "9e", 0.5, 0, 0], ["Ge", "3b", 0, 0, 0.5], ["O", "6c", 0, 0, 0.1255], ["O", "18h", 0.132, 0.868, 0.4435], ["O", "18h", 0.1362, 0.8638, 0.6949]], "relaxed_in": "r²SCAN", "starting_structure": "a guess, made by putting other elements into another crystal's structure, and relaxing or resizing it with learned potentials"}, "values": {"host_band_gap_eV": 4.49, "stable_charges": null, "transition_levels": [{"charges": "+1/0", "above_valence_band_eV": null, "below_conduction_band_eV": null}]}, "ground_state": {"method": "r²SCAN", "program": "our DFT code", "energy_above_hull_meV_per_atom": 6, "magnetic_order": "none"}, "notes_on_the_results": {"notes": ["VASP then ran HSE06 on two of the defect's structures and on the perfect cell, with the atoms held. Those are the states that were stable in r²SCAN or might become so, with any other spin that lay lowest in PBEsol but that neither of the two could hold, and the hybrid hasn't tested any other charge. The valence-band top is the perfect cell's highest level, moved by r²SCAN's step from its k-point to the true top, and the gap of 4.5 eV is HSE06's by our DFT code.", "The study in r²SCAN has these doubts. An electron traps itself beside it by 0.68 eV, and in the perfect crystal by 0.56 eV, so the defect hardly binds it, and the energy and levels at a charge of 0 aren't counted. The hybrid ran only on its structures, so a level beside a charge of 0 isn't settled here either.", "As the Fermi level rises through the gap, the defect's charge seems to go from +1 to 0. (+1/0) isn't settled, and came out 3.73 eV above the valence-band top and 0.76 eV below the conduction-band bottom. No negative state was found to be stable in the gap (but no starting structure put a second electron into the first one's distortion).", "Counting from the valence-band top, the study from r²SCAN's energies, in the same gap, has (+1/0) at 3.81 eV. That study's energy at a charge of 0 isn't plain r²SCAN's, whose self-interaction tends to spread a carrier. The trapped electron's energy is taken from its orbital, as calculated in the same structure without that carrier. Not all of that study's levels are settled.", "At a charge of +1, it has 6 O at 2.05 to 2.47 Å, where Y had 8 O at 2.18 to 2.48 Å (of which 2 O are now 2.89 to 3.08 Å away), and lies 0.4 Å off the site. At a charge of 0, with one unpaired electron and 91% of the atoms' spin on one Ti, it has 6 O at 2.07 to 2.30 Å, where Y had 8 O at 2.18 to 2.48 Å (of which 2 O are now 2.85 to 3.08 Å away), and lies 0.4 Å off the site.", "With self-interaction taken out, the study in r²SCAN traps an electron 0.68 eV from the conduction-band bottom, at a charge of 0. Methods can differ by half an eV or more on such a carrier, even on one structure.", "Where Zr has a partly filled d or f shell, its levels are less sure, since its structures and spins come from semilocal functionals, and a hybrid too can misplace such a shell. At a charge of −1 the extra electrons spread widely from each of the search's usual starting structures that settled in PBEsol, whose conduction band lies too low. So four distorted starting structures were relaxed again at a k-point where that band lies 0.09 eV higher. None gave a settled structure with those electrons localised in the gap. A DX centre isn't ruled out."], "on_the_method": {"known_error": "Twenty donors' levels were 0.13 eV from measured ones on average, but the eight deeper than 0.1 eV were 0.3 off and the worst 1.2."}}, "run_times": {"this_property": ["Our DFT code, r²SCAN single point (22 atoms, 50 k-points): 5 s on 4 vCPUs (AMD EPYC).", "Our DFT code, HSE06 single point with band energies (22 atoms, 3×3×3 k-mesh, bands at 2 k-points): 47 s on 16 vCPUs (AMD EPYC).", "Our DFT code, r²SCAN single point with band energies (22 atoms, 4×4×4 k-mesh, bands at 4 k-points): 7 s on 4 vCPUs (AMD EPYC).", "Our DFT code, r²SCAN DFPT Γ-point phonons, permittivity and Born charges with their ground state (22 atoms, 50 k-points, further k-points of its own for the field's response): 40 s on 16 vCPUs (AMD EPYC).", "pydefect, finite-size charge corrections, 23 runs: 2 to 7 s each on 4 vCPUs, summing to 75 s.", "Its runs, timed or not, include those on the perfect crystal, and the semilocal search for the defect's structures."]}}